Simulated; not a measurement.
{"formula": "Mn6GeSi", "space_group": "P4/mmm", "property": "relaxed structure and formation energy", "method": {"name": "r²SCAN", "program": "dft", "known_error": "On magnetic metals in our tests, it missed measured formation enthalpies by 0.08 eV per atom and volumes by 2% on average. Its competing phases and elements may have used one too. Put on one zero, their energies agreed within 0.13 meV per atom in nine of ten, but about one magnetic run in fifty ended in another state."}, "notes": ["A learned potential took the relaxation's first steps, and DFT finished it. No distortion of lower symmetry was looked for, except any that an order of spins or orbitals brings, so the crystal may be unstable against one.", "The hull is built from a list of measured and predicted phases of these elements, in the same method. Most of those were relaxed by a learned potential and then loosely by DFT, which in a few left the potential's cell as it was.", "In our tests the cohesive energies of 22 transition metals missed by 0.4 eV per atom on average, and a compound carries its elements' errors in proportion.", "The states at the Fermi level are averaged over about 0.1 eV.", "A label such as Mn1 counts that element's sites, in the structure's order.", "r²SCAN can give a metal moments that are too large, or that the real one lacks, and can choose the wrong order.", "r²SCAN's large moments on Mn made several metals' volumes over 5% too large in our tests."], "caution": "Some of these results are doubtful; see the notes after them.", "values": {"formation_energy_eV_per_atom": -0.219, "energy_above_hull_meV_per_atom": 0, "cohesive_energy_eV_per_atom": 3.71, "band_gap_eV": 0.0, "states_at_fermi_level_per_eV_per_atom": 0.43, "unenhanced_sommerfeld_coefficient_mJ_per_K2_per_mol_of_atoms": 1.02, "density_g_per_cm3": 7.19, "volume_Å3_per_atom": 12.43, "magnetic_order": "ferrimagnetic", "kind_of_order_is_decided_in_this_method": true, "net_moment_μB_per_formula_unit": 2.24, "dimensions_of_bonding": 3, "is_polar": false, "nearest_neighbours_Å": {"Mn–Mn": 2.55, "Mn–Si": 2.55, "Mn–Ge": 2.62}, "neighbours": {"Mn1": "8 Mn at 2.55 Å and 4 Si at 2.63 Å [cuboctahedron]", "Mn2": "8 Mn at 2.62 Å and 4 Ge at 2.63 Å [cuboctahedron]", "Mn3": "8 Mn (2 at 2.55, 2 at 2.62 and 4 at 2.63 Å), 2 Si at 2.55 Å and 2 Ge at 2.62 Å [cuboctahedron]", "Ge": "12 Mn (8 at 2.62 and 4 at 2.63 Å) [cuboctahedron]", "Si": "12 Mn (8 at 2.55 and 4 at 2.63 Å) [cuboctahedron]"}, "shortest_distances_of_other_pairs_Å": {"Ge–Ge": 3.72, "Si–Si": 3.72}, "lowest_mixture_of_other_formulas": [{"formula": "Mn3Si", "space_group": "I4/mmm", "share_of_atoms": 0.5, "formation_energy_eV_per_atom": -0.283, "structure_is_from": "our own calculations"}, {"formula": "Mn5Ge2", "space_group": "Ibam", "share_of_atoms": 0.292, "formation_energy_eV_per_atom": -0.169, "structure_is_from": "the Materials Project"}, {"formula": "Mn4Ge", "space_group": "I4/m", "share_of_atoms": 0.208, "formation_energy_eV_per_atom": -0.132, "structure_is_from": "our own calculations"}], "energy_above_that_mixture_meV_per_atom": 0}, "structure": {"cell": {"a": 3.724, "c": 7.17}, "sites": [["Mn", "1a", 0, 0, 0], ["Mn", "1d", 0.5, 0.5, 0.5], ["Mn", "4i", 0, 0.5, 0.2438], ["Ge", "1b", 0, 0, 0.5], ["Si", "1c", 0.5, 0.5, 0]], "relaxed_in": "r²SCAN", "before_relaxation": {"source": "a calculated one from the Open Quantum Materials Database", "space_group": "P4/mmm", "cell": {"a": 4.02, "c": 5.687}, "sites": [["Mn", "1a", 0, 0, 0], ["Mn", "1d", 0.5, 0.5, 0.5], ["Mn", "4i", 0, 0.5, 0.2448], ["Ge", "1b", 0, 0, 0.5], ["Si", "1c", 0.5, 0.5, 0]]}}, "notes_on_the_results": {"notes": ["The crystal's relaxation moved far from the starting structure.", "The formation energy is relative to antiferromagnetic δ-Mn (lower in r²SCAN than its usual form), diamond Ge and diamond Si.", "Another structure of this formula, one built by analogy with a form of Ni₆GeSi, in space group P4/mmm too but with its atoms arranged differently, lies 43 meV per atom above the crystal."]}, "run_times": {"relaxation_and_ground_state": ["The learned potential PET-OMat, first guess at the structure, which DFT may not use (8 atoms): 20 s on 4 vCPUs (Intel Xeon).", "r²SCAN single point, 36 runs (spin-polarised): from 7 s (8 atoms, 392 k-points, light settings) to 2.8 min (8 atoms, 490 k-points, light settings) on 4 vCPUs, summing to 16 min.", "r²SCAN single point, 10 runs (spin-polarised, light settings): from 5 s (8 atoms, 490 k-points) to 52 s (16 atoms, 245 k-points) on 16 vCPUs, summing to 2.8 min.", "r²SCAN relaxation, 10 runs (spin-polarised): from 16 s (8 atoms, 384 k-points, 3 steps) to 3.6 min (8 atoms, 360 k-points, 15 steps) on 4 vCPUs, summing to 12 min.", "r²SCAN relaxation (16 atoms, 196 k-points, spin-polarised, 2 steps): 4 s on one H100 GPU.", "r²SCAN relaxation, 4 runs (spin-polarised): from 11 s (8 atoms, 384 k-points, 6 steps) to 95 s (16 atoms, 200 k-points, 14 steps) on 16 vCPUs, summing to 2.4 min.", "r²SCAN single point, 2 runs (spin-polarised, light settings): 3.3 min (8 atoms, 392 k-points) and 3.6 min (16 atoms, 256 k-points) on 4 vCPUs.", "r²SCAN single point (8 atoms, 490 k-points, spin-polarised, light settings): 4 s on one H100 GPU.", "r²SCAN single point with band energies (8 atoms, 968 k-points, bands at 205 k-points, spin-polarised): 21 s on 4 vCPUs (AMD EPYC 9R45).", "Together these used 3.8 vCPU-hours and 8 s of an H100."]}}